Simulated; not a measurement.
{"series": "Ions by the loss of PH3 from Ni(CO)ₙ(PH3), in the gas", "what_changes": "the number of CO ligands, n", "about": "These values are gathered from the members' own records, and the series may have further members that aren't given here. A pair of members is compared in the methods that have both. The methods disagree on it if two put it in opposite orders, each by more than any stated margin, and it's otherwise too close to tell if one is within that margin. Signs are counted likewise. A percentage is null where the mean size is within the margin. Agreement between methods doesn't show that they're right.", "quantities": [{"quantity": "the threshold at 0 K of dissociative ionisation, in eV", "methods_and_checks": ["A threshold is the least energy that an electron has to bring for the parts at rest, with no barrier or resonance calculated, and a negative one means that the step gives out energy. Single points in PySCF, in a triple-zeta basis with diffuse functions (quadruple zeta for CCSD(T)), on ωB97X-D3(BJ) structures, with a shared spin–orbit shift and, unless the value is vertical, zero-point energy. A member may never have been made. Each ion has the lowest form that any start reached. Other isomers weren't searched for, and may lie lower. The check that follows covers only the members that are marked as within it. On 16 measured thresholds of dissociative ionisation (of halomethanes, three hydrides and three carbonyls), ωB97M-V is off by a mean of 0.25 eV (2.1%), which passes the limit of 3% that was set beforehand, as do its trends."], "members": [{"member": "e⁻ + Ni(PH3) → Ni⁺ + PH3 + 2 e⁻", "note": "ωB97M-V is 0.64 eV from CCSD(T) for this value, so the main value is unsure. CCSD(T) is unsure, since its triples move it by 1.19 eV for this value.", "ωB97M-V": 8.26, "PBE0-D3(BJ)": 8.54, "r²SCAN-D4": 9.48, "B2GP-PLYP-D3(BJ)": 9.68, "CCSD(T)": 8.9}, {"member": "e⁻ + Ni(CO)(PH3) → Ni(CO)⁺ + PH3 + 2 e⁻", "note": "ωB97M-V is 0.82 eV from CCSD(T) for this value, so the main value is unsure. CCSD(T) is unsure, since its triples move it by 1.27 eV for this value. Its own record has more doubts.", "ωB97M-V": 8.53, "PBE0-D3(BJ)": 8.88, "r²SCAN-D4": 9.76, "B2GP-PLYP-D3(BJ)": 10.36, "CCSD(T)": 9.35}, {"member": "e⁻ + Ni(CO)2(PH3) → Ni(CO)2⁺ + PH3 + 2 e⁻", "note": "ωB97M-V is 0.78 eV from CCSD(T) for this value, so the main value is unsure. CCSD(T) is unsure, since its triples move it by 1.37 eV for this value. Its own record has more doubts.", "ωB97M-V": 8.3, "PBE0-D3(BJ)": 8.69, "r²SCAN-D4": 9.64, "B2GP-PLYP-D3(BJ)": 10.46, "CCSD(T)": 9.08}, {"member": "e⁻ + Ni(CO)3(PH3) → Ni(CO)3⁺ + PH3 + 2 e⁻", "note": "ωB97M-V is 0.90 eV from CCSD(T) for this value, so the main value is unsure. CCSD(T) is unsure, since its triples move it by 1.49 eV for this value. Its own record has more doubts.", "ωB97M-V": 8.42, "PBE0-D3(BJ)": 8.83, "r²SCAN-D4": 9.77, "B2GP-PLYP-D3(BJ)": 11.04, "CCSD(T)": 9.32}], "agreement": {"margin": 0.05, "all methods": {"on_each_member's_sign": {"agree": 4, "disagree": 0}, "on_each_pair's_order": {"agree": 3, "disagree": 2, "too_close_to_tell": 1}}, "PBE0-D3(BJ) against ωB97M-V": {"on_each_member's_sign": {"agree": 4, "disagree": 0}, "on_each_pair's_order": {"agree": 4, "disagree": 0, "too_close_to_tell": 2}, "mean_difference": 0.357, "mean_absolute_difference_as_percent_of_the_mean_size": 4.3, "mean_absolute_difference_in_changes_between_members_as_percent_of_their_mean_size": 46.2}, "r²SCAN-D4 against ωB97M-V": {"on_each_member's_sign": {"agree": 4, "disagree": 0}, "on_each_pair's_order": {"agree": 4, "disagree": 0, "too_close_to_tell": 2}, "mean_difference": 1.29, "mean_absolute_difference_as_percent_of_the_mean_size": 15.3, "mean_absolute_difference_in_changes_between_members_as_percent_of_their_mean_size": 53.8}, "B2GP-PLYP-D3(BJ) against ωB97M-V": {"on_each_member's_sign": {"agree": 4, "disagree": 0}, "on_each_pair's_order": {"agree": 3, "disagree": 2, "too_close_to_tell": 1}, "mean_difference": 2.01, "mean_absolute_difference_as_percent_of_the_mean_size": 24.0, "mean_absolute_difference_in_changes_between_members_as_percent_of_their_mean_size": 422.6}, "CCSD(T) against ωB97M-V": {"on_each_member's_sign": {"agree": 4, "disagree": 0}, "on_each_pair's_order": {"agree": 4, "disagree": 0, "too_close_to_tell": 2}, "mean_difference": 0.785, "mean_absolute_difference_as_percent_of_the_mean_size": 9.4, "mean_absolute_difference_in_changes_between_members_as_percent_of_their_mean_size": 88.2}}}, {"quantity": "the threshold at 0 K of dissociative attachment, with the electron on what remains, in eV", "methods_and_checks": ["A threshold is the least energy that an electron has to bring for the parts at rest, with no barrier or resonance calculated, and a negative one means that the step gives out energy. Single points in PySCF, in a triple-zeta basis with diffuse functions (quadruple zeta for CCSD(T)), on ωB97X-D3(BJ) structures, with a shared spin–orbit shift and, unless the value is vertical, zero-point energy. A member may never have been made. Each ion has the lowest form that any start reached. Other isomers weren't searched for, and may lie lower. Thresholds of attachment aren't checked against measurements."], "members": [{"member": "e⁻ + Ni(PH3) → Ni⁻ + PH3", "note": "ωB97M-V is 0.44 eV from CCSD(T) for this value, so the main value is unsure. CCSD(T) is unsure, since its triples move it by 0.74 eV for this value. Its own record has more doubts.", "ωB97M-V": -0.31, "PBE0-D3(BJ)": -0.29, "r²SCAN-D4": 0.22, "B2GP-PLYP-D3(BJ)": 1.04, "CCSD(T)": 0.13}, {"member": "e⁻ + Ni(CO)(PH3) → Ni(CO)⁻ + PH3", "ωB97M-V": 1.04, "PBE0-D3(BJ)": 0.94, "r²SCAN-D4": 0.86, "B2GP-PLYP-D3(BJ)": 1.01, "CCSD(T)": 0.85}, {"member": "e⁻ + Ni(CO)2(PH3) → Ni(CO)2⁻ + PH3", "note": "The double hybrid lies 2.15 eV outside the other functionals' range for this value. Either side may be wrong, as where one determinant describes a species badly. In the reference determinant of CCSD(T), Ni(CO)2⁻ is a mixture of spins (⟨S²⟩ is 1.10, against 0.75 for a pure doublet), which makes CCSD(T) and B2GP-PLYP-D3(BJ) less sure.", "ωB97M-V": 0.62, "PBE0-D3(BJ)": 0.51, "r²SCAN-D4": 0.55, "B2GP-PLYP-D3(BJ)": 2.77, "CCSD(T)": 0.83}, {"member": "e⁻ + Ni(CO)3(PH3) → Ni(CO)3⁻ + PH3", "note": "The double hybrid lies 0.63 eV outside the other functionals' range for this value. Either side may be wrong, as where one determinant describes a species badly. In the reference determinant of B2GP-PLYP-D3(BJ), Ni(CO)3⁻ is a mixture of spins (⟨S²⟩ is 0.99, against 0.75 for a pure doublet), which makes B2GP-PLYP-D3(BJ) less sure.", "ωB97M-V": -0.03, "PBE0-D3(BJ)": -0.23, "r²SCAN-D4": -0.35, "B2GP-PLYP-D3(BJ)": 0.6, "CCSD(T)": 0.06}], "agreement": {"margin": 0.05, "all methods": {"on_each_member's_sign": {"agree": 2, "disagree": 2}, "on_each_pair's_order": {"agree": 3, "disagree": 2, "too_close_to_tell": 1}}, "PBE0-D3(BJ) against ωB97M-V": {"on_each_member's_sign": {"agree": 3, "disagree": 0, "too_close_to_tell": 1}, "on_each_pair's_order": {"agree": 6, "disagree": 0}, "mean_difference": -0.0975, "mean_absolute_difference_as_percent_of_the_mean_size": 21.5, "mean_absolute_difference_in_changes_between_members_as_percent_of_their_mean_size": 14.3}, "r²SCAN-D4 against ωB97M-V": {"on_each_member's_sign": {"agree": 2, "disagree": 1, "too_close_to_tell": 1}, "on_each_pair's_order": {"agree": 5, "disagree": 1}, "mean_difference": -0.01, "mean_absolute_difference_as_percent_of_the_mean_size": 55.0, "mean_absolute_difference_in_changes_between_members_as_percent_of_their_mean_size": 56.6}, "B2GP-PLYP-D3(BJ) against ωB97M-V": {"on_each_member's_sign": {"agree": 2, "disagree": 1, "too_close_to_tell": 1}, "on_each_pair's_order": {"agree": 3, "disagree": 2, "too_close_to_tell": 1}, "mean_difference": 1.02, "mean_absolute_difference_as_percent_of_the_mean_size": 208.0, "mean_absolute_difference_in_changes_between_members_as_percent_of_their_mean_size": 154.5}, "CCSD(T) against ωB97M-V": {"on_each_member's_sign": {"agree": 2, "disagree": 1, "too_close_to_tell": 1}, "on_each_pair's_order": {"agree": 4, "disagree": 1, "too_close_to_tell": 1}, "mean_difference": 0.137, "mean_absolute_difference_as_percent_of_the_mean_size": 46.5, "mean_absolute_difference_in_changes_between_members_as_percent_of_their_mean_size": 42.8}}}]}